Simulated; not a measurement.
{"formula": "KCdAsBr6", "space_group": "P312", "property": "Bader charges", "method": {"name": "r²SCAN+rVV10, with Bader's analysis of the density", "program": "our DFT code", "known_error": "In our tests on over 100 crystals, our DFT code's and VASP's mean charges of an element differed by 0.01 e in the median, and by about 0.3 e at most, in perchlorates, where our DFT code's match a calculation with all the electrons."}, "notes": ["A Bader charge is not an oxidation state: in a salt it's usually smaller, and in an alloy it also counts how the atoms share the space.", "Our own script averages the atoms' charges, and gives any maximum of the density on a bond between two like atoms of a non-metal or metalloid to those atoms.", "The remaining notes are on the crystal's structure and ground state.", "The gap of a halide in r²SCAN+rVV10 is typically 25 to 35% too narrow, by our tests."], "values": {"mean_charges_e": {"K": 0.85, "Cd": 1.1, "As": 1.08, "Br": -0.51}, "mean_basin_volumes_Å3": {"K": 22.0, "Cd": 16.9, "As": 15.9, "Br": 39.1}}, "structure": {"cell": {"a": 7, "c": 6.95}, "sites": [["K", "1a", 0, 0, 0], ["Cd", "1d", "1/3", "2/3", 0.5], ["As", "1f", "2/3", "1/3", 0.5], ["Br", "6l", 0.375, 0.0115, 0.7249]], "relaxed_in": "r²SCAN+rVV10", "starting_structure": "a calculated one from the Alexandria database"}, "ground_state": {"method": "r²SCAN+rVV10", "program": "our DFT code", "energy_above_hull_meV_per_atom": 50, "magnetic_order": "none"}, "run_times": {"this_property": ["Our DFT code, r²SCAN+rVV10 single point with Bader charges (9 atoms, 150 k-points): 42 s on 4 vCPUs (Intel Xeon)."]}}